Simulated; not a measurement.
{"formula": "CaRuO3", "space_group": "P6_322", "property": "magnetic ground state among collinear orders", "method": {"name": "r²SCAN", "program": "dft", "known_error": "On oxides and halides that come out as metals without a U in our tests, it told rightly whether a magnet has a net moment or is an antiferromagnet in 25 of 44, and gave moments to 32 of 38 that have no magnetic order. Its competing phases and elements may have used one too. Put on one zero, their energies agreed within 0.13 meV per atom in nine of ten, but about one magnetic run in fifty ended in another state."}, "notes": ["The moments are spins alone, and a site's is that within a sphere whose radius is about 0.4 of its atom's shortest bond. That holds only a third to three quarters of a 4d or 5d ion's spin.", "Without a U, r²SCAN can turn an insulating oxide or halide with moments into a metal.", "r²SCAN can give a metal moments that are too large, or that the real one lacks, and can choose the wrong order."], "caution": "Some of these results are doubtful; see the notes after them.", "values": {"magnetic_order": "antiferromagnetic", "kind_of_order_is_decided_in_this_method": false, "net_moment_μB_per_formula_unit": 0.0, "site_moments_μB": {"Ru": [0.69, -0.69], "O": [0.12, -0.12]}, "list_of_orders": [{"order": "the ground state's order (spins opposed in none of the Ru–Ru pairs at 2.54 Å and 2/3 at 5.50 Å)", "energy_meV_per_magnetic_atom": -0.9}, {"order": "parallel spins", "energy_meV_per_magnetic_atom": 0}, {"order": "spins opposed in half of the Ru–Ru pairs at 2.54 Å and none at 5.50 Å", "energy_meV_per_magnetic_atom": 28}, {"order": "spins opposed in half of the Ru–Ru pairs at 2.54 Å and 2/3 at 5.50 Å", "energy_meV_per_magnetic_atom": 30}, {"order": "spins opposed in all of the Ru–Ru pairs at 2.54 Å and 2/3 at 5.50 Å", "energy_meV_per_magnetic_atom": 69}]}, "structure": {"cell": {"a": 5.505, "c": 5.085}, "sites": [["Ca", "2c", "1/3", "2/3", 0.25], ["Ru", "2b", 0, 0, 0.25], ["O", "6g", 0.7191, 0, 0]], "relaxed_in": "r²SCAN", "starting_structure": "a calculated one from the Open Quantum Materials Database"}, "ground_state": {"method": "r²SCAN", "program": "dft", "energy_above_hull_meV_per_atom": 66}, "notes_on_the_results": {"notes": ["By their coarse meshes of k-points, the list's energies can be several meV off.", "The crystal lies 66 meV per atom above another structure of this formula, a measured one (COD 1533864) in space group Pnma.", "The magnetic order is undecided, since the lowest states are too close to rank with confidence. One of them has a net moment of 1.3 μB per formula unit, and the values are for another. Spins are parallel out to 5.09 Å, and opposed in 2/3 of the Ru–Ru pairs at 5.50 Å and in 2/3 at 6.06 Å. The spins form alternating (100) layers, 4.8 Å apart.", "This is the lowest state found from seven collinear starts. The list's distances and energies, per Ru, are from rougher runs with fewer k-points, on the structure relaxed from parallel spins. With the two compared states relaxed and with the full k-points, this state lies 1.3 meV per Ru below parallel spins. The list leaves out further states, from +85 up.", "The ground state leaves out spin–orbit coupling, which is strong on Ru, and can change or remove the moments, and with them the order and any gap."]}}